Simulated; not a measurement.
{"formula": "BaMg2InSn", "space_group": "P4/nmm", "property": "orbital make-up of the electronic states", "method": {"name": "r²SCAN, with Löwdin's projections of the states", "program": "our DFT code", "known_error": "In our tests on 61 crystals, our DFT code and VASP agreed within 0.05 eV on a centre and 1 point on a share nine times in ten, but another choice of orbitals often changes a share by 10 to 60% of itself, and typically moves a centre by 0.1 eV, or by 0.3 for an early metal's d and 0.7 for a metal's p."}, "notes": ["Our DFT code projects the states on free atoms' orbitals, made orthogonal by Löwdin's method, and our own script averages over energy, so counts and shares are approximate.", "A shell's centre is the mean energy of the middle 80% of its filled states, over all its element's atoms, and its marks are the means around their 10% and 90% points. Its count includes its share of the bonds, so a formally empty shell has one too.", "Energies are from the Fermi level, and states are counted down to −17 eV. A shell may have gaps between its marks, so its centre is a mean and needn't be a level. Weight in a distant band can pull a mark far out, and the centre too.", "Densities of states are of both spins, and are converged to about 5%, except beside narrow peaks and in dips. Those at the Fermi level are averaged over about 0.1 eV, so beside a steep edge they take in its tail.", "The rest of the states lies in shells that aren't named, such as most elements' outer s, or in no orbital, as between the atoms. Most metals' empty p shells aren't projected on, so their neighbours' counts and shares take in part of that weight.", "The empty d shell of Ba is projected on for the shares, and not for the counts.", "The d shell of Ba is wide enough to take in part of the neighbours' states, so its weight at the Fermi level can be too high.", "These states are calculated without spin–orbit coupling, which would split Ba 5p, In 5p and Sn 5p."], "structure": {"origin_choice": 2, "cell": {"a": 4.835, "c": 12.53}, "sites": [["Ba", "2c", 0.25, 0.25, 0.2438], ["Mg", "2a", 0.75, 0.25, 0], ["Mg", "2c", 0.25, 0.25, 0.6378], ["In", "2b", 0.75, 0.25, 0.5], ["Sn", "2c", 0.25, 0.25, 0.8657]], "relaxed_in": "r²SCAN", "starting_structure": "a calculated one from the Open Quantum Materials Database"}, "values": {"filled_shells": {"Ba 5p": {"electrons_per_atom": 6.0, "centre_eV": -13.82, "lower_mark_eV": -13.9, "upper_mark_eV": -13.7}, "In 5s": {"electrons_per_atom": 1.5, "centre_eV": -5.16, "lower_mark_eV": -7.3, "upper_mark_eV": -2.0}, "In 5p": {"electrons_per_atom": 2.8, "centre_eV": -1.83, "lower_mark_eV": -5.5, "upper_mark_eV": -0.4}, "Sn 5s": {"electrons_per_atom": 1.7, "centre_eV": -7.19, "lower_mark_eV": -7.9, "upper_mark_eV": -4.6}, "Sn 5p": {"electrons_per_atom": 4.4, "centre_eV": -1.71, "lower_mark_eV": -3.4, "upper_mark_eV": -0.5}}, "states_at_the_fermi_level_per_eV_per_atom": 0.31, "mean_states_per_eV_per_atom_in_ranges_from_the_fermi_level": {"−1.5 to 0 eV": 0.61, "−0.3 to 0 eV": 0.35, "0 to 0.3 eV": 0.28, "0 to 1.5 eV": 0.26}, "shares_at_the_fermi_level_percent": {"In 5p": 37, "Sn 5p": 30, "Ba 5d": 22, "In 5s": 4, "Sn 5s": 1, "the rest": 8}, "states_at_the_fermi_level_per_eV_per_atom_of_its_element": {"Ba 5d": 0.34, "In 5s": 0.056, "In 5p": 0.57, "Sn 5s": 0.009, "Sn 5p": 0.47}}, "ground_state": {"method": "r²SCAN", "program": "our DFT code", "energy_above_hull_meV_per_atom": 0, "magnetic_order": "none"}, "notes_on_the_results": {"notes": ["Within 1.5 eV of the Fermi level the density of states, per eV and atom and averaged over about 0.1 eV, is highest (0.89) at −0.90 eV. It stays above half of that from −1.73 to −0.38 eV, which reaches beyond those 1.5 eV. Within 1.5 eV of the Fermi level it is lowest (0.11) at +1.00 eV."]}, "run_times": {"this_property": ["Our DFT code, r²SCAN single point with density of states, 2 runs (10 atoms, 192 k-points, 1,176-point k-mesh for the density of states): 20 to 24 s each on 16 vCPUs (AMD EPYC).", "Of these, the runs added for the analysis of the shells (methods run: r²SCAN) used 6.4 vCPU-minutes.", "Of these, the runs added for the analysis of the Fermi level (methods run: r²SCAN) used 5.3 vCPU-minutes.", "A calculation may also rest on runs that weren't added for it."]}}